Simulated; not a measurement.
{"formula": "KFe(CO)3(CN)3", "space_group": "R-3", "property": "Mössbauer parameters", "of": {"nucleus": "57Fe"}, "method": {"name": "r²SCAN+rVV10", "program": "dft", "known_error": "In our tests its isomer shifts missed 37 measured ones by 0.07 mm/s on average, and its splittings were typically a quarter off, but far more in FeSi, FeP and FeSe and where d orbitals are nearly degenerate."}, "notes": ["The parameters are for atoms at rest. Velocities are for the γ ray of 14.41 keV. The splitting has the sign of eQVzz, for the excited level's tabulated quadrupole moment Q of +160 mb (Stone, IAEA, INDC(NDS)-0833, 2021).", "The isomer shift is against α-iron, at room temperature, from the density at the nucleus by a straight line that is fitted to the measured shifts of 37 sites.", "The remaining notes are on the crystal's structure and ground state.", "The gap in r²SCAN+rVV10 is typically 20 to 30% too narrow, by our tests."], "values": {"sites": {"Fe": {"isomer_shift_mm_per_s": -0.31, "quadrupole_splitting_mm_per_s": -0.13, "Vzz_1e21_V_per_m2": -0.79, "asymmetry": 0, "Vzz_axis": "along c"}}}, "structure": {"cell": {"a": 6.718, "c": 36.778}, "sites": [["K", "6c", 0, 0, 0.1674], ["Fe", "6c", 0, 0, 0.4011], ["C", "18f", 0.0044, 0.2278, 0.5671], ["C", "18f", 0.0118, 0.2384, 0.3768], ["O", "18f", 0.0229, 0.3957, 0.3633], ["N", "18f", 0.0043, 0.3647, 0.5479]], "relaxed_in": "r²SCAN+rVV10", "starting_structure": "a measured one from the Crystallography Open Database"}, "ground_state": {"method": "r²SCAN+rVV10", "program": "dft", "energy_above_hull_meV_per_atom": 385, "magnetic_order": "none"}, "notes_on_the_results": {"notes": ["By Löwdin's projections, Fe's d orbitals hold 6.82 electrons, and dxy + dx²−y² − (dxz + dyz)/2 − dz² is −0.06, with z along the axis of Vzz. These counts move charge from anions to cations, so they compare only between sites with like neighbours, and to about 0.03 electron. A positive imbalance makes Vzz more positive, but uneven p orbitals, which aren't counted, often outweigh it.", "The remaining notes are on the crystal's structure and ground state.", "Its volume ends 7% smaller than in the measured structure from which it began. The calculation leaves out thermal and zero-point expansion."]}, "run_times": {"this_property": ["r²SCAN+rVV10 single point with electric field gradients (28 atoms, 98 k-points): 17 s on 16 vCPUs (AMD EPYC).", "r²SCAN+rVV10 single point (28 atoms, 98 k-points): 21 s on 16 vCPUs (AMD EPYC).", "Together these used 10 vCPU-minutes."]}}